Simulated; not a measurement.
{"formula": "Mg2Au8In", "space_group": "Immm", "property": "relaxed structure and formation energy", "method": {"name": "r²SCAN", "program": "dft", "known_error": "On alloys and other crystals with few anions or none in our tests, it missed measured formation enthalpies by 0.05 eV per atom and volumes by 1.5% on average. Its competing phases and elements may have used any of our builds. Put on one zero, their energies agreed within 0.13 meV per atom in nine of ten, but about one magnetic run in fifty ended in another state."}, "notes": ["A learned potential took the relaxation's first steps, and DFT finished it. No distortion of lower symmetry was looked for, except any that an order of spins or orbitals brings, so the crystal may be unstable against one.", "The values with spin–orbit coupling rest on a further run, with no atom moved. All the others leave it out.", "The hull is built from a list of measured and predicted phases of these elements, in the same method. Most of those were relaxed by a learned potential and then loosely by DFT, which in a few left the potential's cell as it was.", "In our tests the cohesive energies of 22 transition metals missed by 0.4 eV per atom on average, and a compound carries its elements' errors in proportion.", "The states at the Fermi level are averaged over about 0.1 eV.", "A label such as Au1 counts that element's sites, in the structure's order.", "The formation energy is relative to hcp Mg, fcc Au and tetragonal In.", "Our list of phases has no other structure of this formula, so none was compared."], "values": {"formation_energy_eV_per_atom": -0.301, "energy_above_hull_meV_per_atom": 51, "cohesive_energy_eV_per_atom": 3.32, "band_gap_eV": 0.0, "states_at_fermi_level_per_eV_per_atom": 0.26, "unenhanced_sommerfeld_coefficient_mJ_per_K2_per_mol_of_atoms": 0.62, "density_g_per_cm3": 14.39, "volume_Å3_per_atom": 18.25, "magnetic_order": "none", "formation_energy_with_spin_orbit_eV_per_atom": -0.301, "band_gap_with_spin_orbit_eV": 0.0, "states_at_fermi_level_with_spin_orbit_per_eV_per_atom": 0.28, "dimensions_of_bonding": 3, "is_polar": false, "nearest_neighbours_Å": {"Au–In": 2.72, "Mg–Au": 2.75, "Au–Au": 2.84}, "neighbours": {"Mg": "12 Au (10 at 2.75 to 2.93 and 2 at 3.41 Å) [distorted anticuboctahedron]", "Au1": "7 Au (1 at 2.84, 4 at 2.93 and 2 at 2.97 Å), 2 Mg at 2.93 Å and 2 In at 3.00 Å", "Au2": "8 Au (2 at 2.85, 2 at 2.97 and 4 at 3.01 Å), 4 Mg (2 at 2.87 and 2 at 3.41 Å) and 2 In at 3.16 Å", "Au3": "1 In at 2.72 Å, 3 Mg (2 at 2.75 and 1 at 2.89 Å) and 6 Au (2 at 2.85, 2 at 2.93 and 2 at 3.01 Å)", "In": "12 Au (4 at 2.72, 4 at 3.00 and 4 at 3.16 Å) [cuboctahedron]"}, "shortest_distances_of_other_pairs_Å": {"Mg–In": 3.99}, "lowest_mixture_of_other_formulas": [{"formula": "Mg3Au10", "space_group": "P6_3/m", "share_of_atoms": 0.675, "formation_energy_eV_per_atom": -0.382, "structure_is_by_analogy": true}, {"formula": "AuIn", "space_group": "Cmcm", "share_of_atoms": 0.182, "formation_energy_eV_per_atom": -0.28, "structure_is_from": "our own calculations"}, {"formula": "Mg2Au9", "space_group": "C2/m", "share_of_atoms": 0.143, "formation_energy_eV_per_atom": -0.304, "structure_is_by_analogy": true}], "energy_above_that_mixture_meV_per_atom": 51}, "structure": {"cell": {"a": 4.508, "b": 6.791, "c": 13.112}, "sites": [["Mg", "4i", 0, 0, 0.1958], ["Au", "4g", 0, 0.209, 0], ["Au", "4j", 0.5, 0, 0.3311], ["Au", "8l", 0, 0.29, 0.3567], ["In", "2c", 0.5, 0.5, 0]], "relaxed_in": "r²SCAN", "before_relaxation": {"source": "a calculated one from the Alexandria database", "space_group": "Immm", "cell": {"a": 4.545, "b": 6.756, "c": 13.483}, "sites": [["Mg", "4i", 0, 0, 0.1938], ["Au", "4g", 0, 0.2118, 0], ["Au", "4j", 0.5, 0, 0.3297], ["Au", "8l", 0, 0.2871, 0.3559], ["In", "2c", 0.5, 0.5, 0]]}}, "notes_on_the_results": {"notes": ["No lower state came from starting with parallel spins."]}, "run_times": {"relaxation_and_ground_state": ["The learned potential PET-MAD, first guess at the structure, which DFT may not use (11 atoms): 10 s on 4 vCPUs (AMD EPYC).", "r²SCAN single point, 5 runs (11 atoms): from 10 s (48 k-points, spin-polarised) to 41 s (480 k-points) on 4 vCPUs, summing to 88 s.", "r²SCAN relaxation, 2 runs (11 atoms): 10 s (192 k-points, 6 steps) and 12 s (480 k-points, 4 steps) on 16 vCPUs (AMD EPYC).", "r²SCAN single point with band energies (11 atoms, 243 k-points, bands at 193 k-points): 14 s on 16 vCPUs (AMD EPYC).", "r²SCAN single point with density of states (11 atoms, 135 k-points, 1,080-point k-mesh for the density of states): 10 s on 16 vCPUs (AMD EPYC).", "r²SCAN+SOC single point with density of states (11 atoms, 135 k-points, 1,080-point k-mesh for the density of states): 34 s on 16 vCPUs (AMD EPYC).", "Together these used 28 vCPU-minutes."]}}